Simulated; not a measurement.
{"formula": "Sc5As2", "space_group": "C2/c", "property": "electric field gradients and quadrupole couplings", "method": {"name": "r²SCAN", "program": "dft", "known_error": "In our tests on 74 crystals, none a known magnet or with a U, 83 quadrupole couplings lay typically 10% from the measured ones, but small ones can be far off, and in four salts with nearly degenerate d orbitals Fe's Mössbauer splittings were mostly 1.6 to 3 times too large."}, "notes": ["The gradients are for atoms at rest. Vzz is the tensor's principal value of largest size. A coupling is the size of eQVzz/h, for the isotope's tabulated quadrupole moment Q (Stone, IAEA, INDC(NDS)-0833, 2021). A site's number counts its element's sites in the structure's order.", "The gradients are those of the magnetic state, whose order, uneven filling of the orbitals or slight distortion can give a site a gradient or an asymmetry that the structure's symmetry forbids. Where it makes a site's atoms differ, the largest is given. An NQR line leaves out the hyperfine field of that order, which would split it."], "caution": "Some of these results are doubtful; see the notes after them.", "structure": {"cell": {"a": 14.564, "b": 5.88, "c": 7.055, "beta": 97.15}, "sites": [["Sc", "4e", 0, 0.1271, 0.25], ["Sc", "8f", 0.0927, 0.3928, 0.9266], ["Sc", "8f", 0.2259, 0.0926, 0.3162], ["As", "8f", 0.1051, 0.1781, 0.5872]], "relaxed_in": "r²SCAN", "starting_structure": "a calculated one from the Alexandria database"}, "values": {"sites": {"Sc1": {"Vzz_1e21_V_per_m2": 1.92, "asymmetry": 0.03, "isotope": "45Sc", "quadrupole_coupling_size_MHz": 10.2, "highest_NQR_line_MHz": 2.19}, "Sc2": {"Vzz_1e21_V_per_m2": -2.28, "asymmetry": 0.63, "isotope": "45Sc", "quadrupole_coupling_size_MHz": 12.1, "highest_NQR_line_MHz": 2.49}, "Sc3": {"Vzz_1e21_V_per_m2": 1.33, "asymmetry": 0.62, "isotope": "45Sc", "quadrupole_coupling_size_MHz": 7.1, "highest_NQR_line_MHz": 1.46}, "As": {"Vzz_1e21_V_per_m2": 5.85, "asymmetry": 0.88, "Vzz_axis": "at 87° to its shortest bond (to Sc)", "isotope": "75As", "quadrupole_coupling_size_MHz": 44.0, "highest_NQR_line_MHz": 24.7}}}, "ground_state": {"method": "r²SCAN", "program": "dft", "energy_above_hull_meV_per_atom": 38, "magnetic_order": "ferromagnetic", "kind_of_order_is_decided_in_this_method": false}, "notes_on_the_results": {"notes": ["By Löwdin's projections, As's p orbital along the axis of Vzz holds 1.36 electrons, and the two across it 1.40 each on average. These counts move charge from anions to cations, so they compare only between sites with like neighbours, and to about 0.03 electron. In our tests an imbalance of under 0.2 electron followed the gradient poorly.", "At Sc1, Sc2 and Sc3, a coarser mesh of k-points may change the gradient by up to a quarter, or by 0.04 × 10²¹ V/m² where it is small.", "Where the asymmetry is near 1, Vzz's sign and axis say little.", "The remaining notes are on the crystal's structure and ground state.", "The magnetic order is undecided, since a rougher run with opposed spins, which are slight within the atomic spheres, ended near or below parallel spins and wasn't followed up. DFT often gives a metal weak moments that the real one lacks, so this one's may not be real."]}, "run_times": {"this_property": ["r²SCAN single point with electric field gradients, 2 runs (14 atoms, spin-polarised): 73 s (320 k-points) and 2.3 min (750 k-points) on 16 vCPUs (AMD EPYC).", "r²SCAN single point (14 atoms, 320 k-points, spin-polarised): 66 s on 16 vCPUs (AMD EPYC).", "Together these used 74 vCPU-minutes."]}}